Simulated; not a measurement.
{"material": "amorphous Lu₄₈Zr₄₅Ta₇ oxide", "nominal_atomic_percent": {"Lu": 17.17, "O": 64.22, "Ta": 2.5, "Zr": 16.1}, "how_its_cells_were_made": "The learned potential PET-MAD-S 1.6 cooled 6 melts of about 102 atoms (starting temperature 3700 to 4300 K) at 82 to 95 K/ps, with its pressure corrected to DFT's, to 45% of their starting temperature, and then to 300 K in a few ps. VASP, in r²SCAN+rVV10 without spin, then relaxed each glass's atoms and volume at 0 K. Springs kept the hot anions from pairing. So fast a quench leaves more disorder than a real glass has, and the composition may really crystallise or unmix.", "cell": "Number 2 of 6. One cell's values scatter about the glass's.", "atoms_in_the_cell": {"Lu": 18, "O": 66, "Ta": 2, "Zr": 17}, "structure": {"method": "A learned potential's quench, last relaxed in r²SCAN+rVV10 by our DFT code.", "cubic_cell_side_angstrom": 11.133, "positions_angstrom": {"Lu": [[5.63, 1.36, 10.16], [10.32, 0.09, 1.7], [9.45, 10.0, 5.12], [1.02, 5.87, 1.52], [1.41, 8.68, 3.11], [1.75, 0.86, 3.68], [4.47, 9.29, 9.57], [8.59, 2.05, 8.92], [5.44, 9.69, 6.08], [5.68, 6.63, 7.01], [0.6, 4.39, 9.29], [9.45, 10.16, 9.42], [2.99, 4.43, 6.88], [7.3, 10.55, 0.96], [6.6, 0.67, 3.87], [9.31, 7.7, 0.66], [6.78, 8.35, 3.42], [8.77, 4.12, 0.88]], "O": [[4.72, 7.4, 10.51], [7.19, 10.0, 4.9], [7.83, 3.52, 10.22], [2.74, 5.55, 5.08], [5.15, 7.74, 5.06], [5.28, 7.19, 2.36], [9.28, 9.85, 0.5], [4.54, 4.8, 0.28], [0.45, 8.05, 1.16], [9.11, 9.22, 7.33], [1.28, 0.8, 1.14], [5.73, 5.32, 8.9], [8.0, 3.67, 7.33], [4.38, 2.87, 7.14], [6.91, 5.0, 1.7], [1.78, 6.4, 10.47], [3.65, 6.27, 7.69], [3.59, 1.59, 2.83], [0.4, 10.38, 10.12], [7.29, 8.29, 1.24], [5.41, 10.54, 11.06], [5.7, 10.35, 2.59], [2.04, 3.79, 1.62], [2.82, 10.21, 2.95], [5.43, 0.92, 5.88], [10.55, 2.97, 8.09], [8.24, 3.16, 2.66], [0.07, 10.37, 3.44], [7.35, 6.33, 4.04], [0.59, 7.76, 7.36], [5.78, 1.86, 1.32], [9.92, 2.06, 0.63], [9.01, 4.43, 4.68], [5.84, 4.61, 5.87], [0.02, 2.12, 2.92], [9.9, 0.57, 8.19], [2.47, 8.97, 8.82], [1.12, 2.35, 10.2], [2.66, 6.88, 2.54], [5.59, 8.69, 7.85], [7.76, 0.39, 10.15], [1.94, 8.34, 5.21], [2.69, 4.14, 8.99], [7.12, 2.55, 4.83], [0.88, 4.95, 7.03], [0.38, 6.6, 3.76], [8.45, 0.39, 2.78], [9.05, 8.35, 3.66], [9.74, 5.95, 1.93], [7.96, 6.29, 10.73], [3.43, 10.28, 6.25], [2.04, 1.67, 5.7], [4.04, 0.38, 8.92], [10.99, 4.41, 0.25], [10.25, 8.04, 9.77], [4.79, 4.42, 3.22], [6.54, 1.85, 8.2], [3.6, 1.58, 0.09], [1.67, 0.53, 7.99], [7.77, 6.65, 7.57], [10.85, 2.97, 5.54], [0.24, 10.48, 6.12], [2.81, 9.92, 0.06], [9.37, 0.95, 5.46], [10.06, 6.42, 5.94], [9.82, 5.42, 8.59]], "Ta": [[6.24, 2.81, 6.56], [0.62, 2.62, 0.89]], "Zr": [[9.7, 7.43, 7.8], [0.02, 1.31, 6.81], [4.21, 3.17, 1.58], [3.5, 1.03, 6.96], [4.08, 6.34, 3.75], [1.08, 6.57, 5.68], [6.89, 4.4, 3.67], [9.48, 2.41, 4.07], [7.68, 5.19, 9.04], [9.91, 4.38, 6.65], [2.1, 0.52, 10.09], [9.43, 6.41, 3.89], [4.01, 11.06, 1.56], [1.7, 9.45, 6.96], [1.21, 8.52, 10.41], [6.07, 6.54, 0.68], [3.71, 5.71, 9.73]]}}, "density": {"method": "The volume that VASP's r²SCAN+rVV10 gave after the learned potential's quench.", "known_error": "It was 4% from the measured density (root mean square) in 45 oxide glasses and dense films.", "g_per_cm3": 7.36}, "thermal_conductivity": {"method": "Calculated by the harmonic theory of Allen and Feldman, in r²SCAN+rVV10 without spin, by our plane-wave PAW DFT code. That relaxed the cell's atoms again at its volume, to 0.003 eV/Å, and found its force constants by perturbation theory, at 500 eV and Γ. They were interpolated to 4×4×4 wavevectors, with the long-ranged forces of the Born charges. A mode's diffusivity sums its couplings to the others by the heat flux, and we gave that sum's delta function a Gaussian's standard deviation of 1 meV, which is four spacings of the lower half of the modes. The modes have Bose–Einstein statistics, and the structure is frozen at every temperature. Anharmonicity, the long free paths of sound waves, any electrons' heat and a film's interfaces are left out.", "known_error": "It usually reads low, and it failed its check on films. For about 55 bulk oxide glasses at room temperature, it gave a median 0.8 of the measured value, and 0.65 to 1.1 for eight in ten. About a quarter of those were measured as diffusivities, which we multiplied by our own heat capacities. For 19 oxide and nitride films the median was 0.8 too, but that range was 0.5 to 1.6, and it predicted the changes between one laboratory's films no better than assuming none. In–Zn and In–Ga–Zn oxides read 0.45 to 0.75, and no oxide of Hf or Zr could be checked. Other temperatures are nearly unchecked, and the cold values can be much lower still, as Si₃N₄'s was at 100 K.", "at_300_k_w_per_m_k": 0.769, "along_x_y_and_z_at_300_k_w_per_m_k": [0.804, 0.774, 0.729], "by_temperature_w_per_m_k": {"100 K": 0.384, "150 K": 0.53, "200 K": 0.639, "250 K": 0.715, "300 K": 0.769, "400 K": 0.835, "500 K": 0.871, "600 K": 0.893}}, "dielectric_response": {"method": "Perturbation theory in r²SCAN+rVV10 by our DFT code, on a shifted 2×2×2 mesh, with the ions' part from the harmonic modes at Γ. One soft mode can dominate that part in a cell.", "known_error": "These weren't themselves checked against measurements. In 356 oxide cells both constants were a median 2% above those of a method in VASP, whose static constant erred by about 25% against measured oxides. That one was 1.6 to 1.8 times too high for five of nine films with much La or Zr, and only 0.4 to 0.6 of the four highest measured constants, those of Nb₂O₅, SrTa₂O₆, LaLuO₃ and a bismuth borate.", "electronic_dielectric_constant": 4.22, "static_dielectric_constant": 19.5, "mean_born_charges_e": {"Lu": 3.72, "O": -2.46, "Ta": 5.55, "Zr": 4.96}}, "run_times": ["r²SCAN+rVV10 relaxation, perturbation theory with a field and Allen–Feldman sums in our DFT code (103 atoms): 792 s on 16 vCPUs (AMD EPYC)."]}